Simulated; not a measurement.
{"step": "Ni(CH3N(CH2)CH2CH2N(CH3)CH3)* → Ni* + CH3N(CH2)CH2CH2N(CH3)CH3*", "face": "Ni₂Al₃(10-11)", "about": "Part of a network of reactions for the thermal atomic layer deposition of Ni2Al3 on itself. The slab was cut from the crystal at rev-vdW-DF2's lattice (a = 4.023, c = 4.895 Å), and is 8.5 Å thick, with its lowest 56% of atoms held and Al outermost. In rev-vdW-DF2 it had the lowest surface energy of 27 endings of 9 low-index faces that aren't polar, each in its smallest cell, at chemical potentials midway between those of the film's equilibria with its two neighbouring solids. In rev-vdW-DF2's tests of this slab with Cl, CO and an adatom, a finer k-mesh than the energies' moved an energy of adsorption by up to 0.01 eV (0.9%), a wider cell (where the site was the same) by 0.01 eV (0.9%), and more held layers by 0.04 eV (2.9%), where the percentages are of those energies' mean size.", "method": "Plane-wave PAW DFT in our DFT code. rev-vdW-DF2 made the structures and vibrations, from starts that learned potentials proposed, and r²SCAN+rVV10, optB88-vdW and RPBE are single points on those structures. optB88-vdW is close kin to rev-vdW-DF2, so their agreement shows little, and RPBE has no dispersion, so it binds large fragments too weakly. A star marks what is adsorbed. Each fragment is alone in its cell on a clean face, where a film that grows is crowded and rough. Energies are electronic, with no zero-point energy unless they say so. The slab is Al60Ni30, with its lowest 50 atoms held, in a cell of 1.21 nm² by 27.5 Å, with a dipole correction. Its k-mesh is 2×2 shifted for structures and 3×3 for energies, which are extrapolated from a Gaussian smearing of 0.2 eV. Each energy had a search for lower electronic states. rev-vdW-DF2's also tested for a magnet, and the other methods have spin only where it found one. Wavenumbers are with the slab held still, so by the reduced mass the stretch of a bond to one of its atoms is too low, by up to about half where that atom is much the lighter. Reactants and products are each at their lowest found, and apart, from runs that aren't among those timed here. Atoms count as bonded within 1.22 times the sum of their covalent radii plus 0.1 Å, and hollows of different stacking aren't told apart.", "search": "The learned potential PET-MAD began 32 scans, and refined the lowest, which it also tried at 24 other places. Another learned potential climbed from 32 copies of the lowest tops. DFT tried 3 of the lowest paths, and a lower one may exist. Moves between sites and conformers are taken to be faster than the step. One calculator jumped between all these structures, which is the likely cause of any warning on its trajectory's energy.", "known_errors": ["Against 15 barriers of small molecules on Ru, Rh, Ir and NiAl, derived from measurements (three are those of functionals that match molecular beams, one of them RPBE), the mean absolute error was 0.41 eV (46% of the mean size) in rev-vdW-DF2, 0.50 (55%) in r²SCAN+rVV10, 0.35 (39%) in optB88-vdW and 0.16 (18%) in RPBE. On average rev-vdW-DF2 put the 7 from the gas 0.56 eV (77%) too low, the 5 splittings on the surface 0.29 eV (31%) too low and the 3 recombinations 0.28 eV (22%) too high. In rev-vdW-DF2, 29 differences between them of over 0.2 eV (0.87 on average) were 58% off, and 86% had the right sign. So rev-vdW-DF2 missed our pass mark (0.2 eV and 25%, with differences under 50% off and 85% right in sign). RPBE met it. Trends between faces are barely tested. No measured case had a halogen, a precursor or a large ligand, or was on Mo or a silicide.", "In all 26 whole reactions that were checked against tabulated enthalpies (of metal halides, carbonyls and RuO₄), all four methods put the way from the gaseous precursor to the film too far uphill, by a mean 1.6 to 1.9 eV a molecule (47% to 57% of the mean size). Their spread doesn't show this error, and how it's shared among the steps is unknown.", "A random 162 steps were searched again on PET-MAD alone, about three times as hard and from another seed. In rev-vdW-DF2 its top was over 0.1 eV lower (about 14% of a typical barrier) in 24, and that much higher in 11. Only 10 of the lower ones were converged saddles that lead to the products, and those were at most 0.5 eV lower.", "As a test of the program alone, VASP made r²SCAN+rVV10 single points on the same structures for 1099 steps of smaller fragments without spin. Its barriers differed from our DFT code's by a mean 0.004 eV (0.6% of their mean size), and by at most 0.03."], "outcome": "The top is a saddle that was converged on DFT's forces, with a negative curvature along its mode. DFT relaxations from its two sides gave the structures before and after it. Those could stop at 0.05 eV/Å, so either may be a shelf and no true minimum.", "top_above_the_reactants_eV": {"rev-vdW-DF2": 1.09, "r²SCAN+rVV10": 1.2, "optB88-vdW": 1.13, "RPBE": 1.2, "range": "0.11 eV, 10% of their mean size (0.11 eV without RPBE)"}, "reaction_energy_eV": {"rev-vdW-DF2": 0.0, "r²SCAN+rVV10": 0.12, "optB88-vdW": 0.0, "RPBE": 0.09, "range": "0.12 eV, of values near zero (0.12 eV without RPBE)", "signs": "too near zero to tell"}, "rates": {"about": "By transition-state theory, at kT/h over the highest in free energy of the top and the two sides, with no tunnelling, diffusion or count of equivalent paths. Where two fragments meet, a constant is per site, and is to be multiplied by both coverages. The adsorbate's atoms vibrate harmonically on a rigid slab, with imaginary modes and those under 50 cm⁻¹ raised to that, which understates the entropy of what is loosely bound.", "°C": [200, 300, 400], "forward": {"rev-vdW-DF2_zero_point_change_to_the_top_eV": -0.02, "rev-vdW-DF2_prefactor_over_the_top_at_300_°C_per_s": "7.5e+12", "log10_rate_constant_per_s": {"rev-vdW-DF2": [1.4, 3.5, 4.9], "r²SCAN+rVV10": [0.2, 2.5, 4.0], "optB88-vdW": [1.0, 3.1, 4.6], "RPBE": [0.2, 2.4, 4.0], "range": [1.2, 1.1, 0.9], "range_without_RPBE": [1.2, 1.0, 0.9]}}, "backward": {"rev-vdW-DF2_zero_point_change_to_the_top_eV": -0.01, "rev-vdW-DF2_prefactor_over_the_top_at_300_°C_per_s": "1.4e+13", "log10_rate_constant_per_s": {"rev-vdW-DF2": [1.7, 3.7, 5.1], "r²SCAN+rVV10": [1.7, 3.8, 5.2], "optB88-vdW": [1.2, 3.3, 4.8], "RPBE": [1.4, 3.5, 4.9], "range": [0.5, 0.5, 0.4], "range_without_RPBE": [0.5, 0.5, 0.4]}}}, "in_rev-vdW-DF2": {"apart": {"Ni(CH3N(CH2)CH2CH2N(CH3)CH3)*": "Ni to 4 Al; C to 1 Al; N to 1 Al", "Ni*": "Ni to 4 Al", "CH3N(CH2)CH2CH2N(CH3)CH3*": "C to 1 Al; N to 1 Al (×2)"}, "along_the_path": {"before": {"eV_against_the_top_on_the_structures_mesh": -1.04, "parting_Ni1–N16_Å": 2.03, "bonded": "Ni to 4 Al; C to 1 Al; N to 1 Al"}, "top": {"eV_against_the_top_on_the_structures_mesh": 0.0, "parting_Ni1–N16_Å": 2.76, "bonded": "Ni to 4 Al and 1 Ni; C to 1 Al; N to 1 Al"}, "after": {"eV_against_the_top_on_the_structures_mesh": -1.48, "parting_Ni1–N16_Å": 4.03, "bonded": "Ni to 8 Al; C to 1 Al; N to 1 Al (×2)"}}, "at_the_top": {"bonds_to_the_slab_Å": {"Ni1–Al(s)": [2.26, 2.28, 2.31, 2.45], "Ni1–Ni(s)": [2.7], "C2–Al(s)": [2.06], "N5–Al(s)": [2.12]}, "own_bonds_Å": {"C2–N5": 1.52, "N5–C6": 1.48, "N5–C10": 1.5, "C10–C13": 1.53, "C13–N16": 1.47, "N16–C17": 1.46, "N16–C21": 1.46}, "bader_charge_e": -2.44, "bader_charges_e": {"Ni1": -1.55, "C2": -0.34, "N5": -1.1, "C6": 0.28, "C10": 0.28, "C13": 0.33, "N16": -0.93, "C17": 0.32, "C21": 0.32}, "work_function_eV": {"clean": 3.87, "with_it": 3.08}, "d_band_centre_of_the_bonded_atoms_when_clean_eV": -2.26, "largest_move_of_a_slab_atom_Å": 1.05, "wavenumbers_cm-1": "88i 45 75 82 98 107 148 174 197 222 232 259 270 279 292 314 340 387 438 452 470 502 577 621 785 792 874 924 974 1008 1020 1036 1056 1077 1096 1126 1136 1148 1175 1220 1237 1287 1293 1332 1372 1384 1387 1402 1409 1419 1422 1424 1430 1434 1440 1444 1446 2806 2826 2835 2898 2903 2914 2954 2959 2961 2982 2986 2994 3005 3009 3012", "structure_Å": "Ni1 0.00 0.00 0.23; C2 -0.54 4.36 2.08; H3 -0.31 5.07 2.89; H4 -1.60 4.06 2.20; N5 0.30 3.11 2.27; C6 1.60 3.55 2.83; H7 2.37 2.77 2.76; H8 1.46 3.84 3.89; H9 1.96 4.43 2.28; C10 -0.36 2.18 3.23; H11 -1.32 1.89 2.78; H12 -0.58 2.77 4.14; C13 0.46 0.94 3.60; H14 1.51 1.08 3.33; H15 0.43 0.81 4.71; N16 0.03 -0.31 2.96; C17 -1.30 -0.72 3.42; H18 -1.33 -0.83 4.52; H19 -1.56 -1.69 2.96; H20 -2.06 0.01 3.11; C21 0.99 -1.36 3.30; H22 0.70 -2.30 2.81; H23 1.05 -1.54 4.39; H24 1.99 -1.09 2.93; Ni(s) 2.11 1.12 -1.05; Al(s) -2.08 1.23 -0.14; Al(s) 1.90 -1.17 -0.23; Al(s) 0.38 2.28 0.32; Al(s) -1.79 -1.37 0.06; Al(s) -0.36 5.07 0.15"}}, "notes_on_the_results": {"doubts": ["The top moves an atom of the slab by 1.05 Å, so it doesn't simply lie on the face as that was cut.", "The minimum just after the top lies 0.42 eV below the products apart, so the way back from there is that much higher."]}, "run_times": ["a search for a fragment's poses with the learned potential PET-MAD (114 atoms): 1,011 s on 16 vCPUs (AMD EPYC).", "a search for a step's saddles with the learned potential PET-MAD (114 atoms): 2,335 s on 16 vCPUs (Intel Xeon).", "rev-vdW-DF2 search for a saddle and its ends in our DFT code, with the learned potential PET-MAD choosing the steps, 2 runs (114 atoms): 690 to 1,947 s each on 16 vCPUs (AMD EPYC).", "rev-vdW-DF2 relaxation of a slab in our DFT code (90 atoms): 31 s on 16 vCPUs (AMD EPYC).", "rev-vdW-DF2 single point on a slab in our DFT code, with a search for lower electronic states, 3 runs (90 to 114 atoms): 22 to 587 s each on 16 vCPUs (AMD EPYC, Intel Xeon).", "r²SCAN+rVV10 single point on a slab in our DFT code, with a search for lower electronic states, 2 runs (90 to 114 atoms): 166 to 209 s each on 16 vCPUs (Intel Xeon).", "optB88-vdW single point on a slab in our DFT code, with a search for lower electronic states, 2 runs (90 to 114 atoms): 47 to 123 s each on 16 vCPUs (AMD EPYC, Intel Xeon).", "RPBE single point on a slab in our DFT code, with a search for lower electronic states, 2 runs (90 to 114 atoms): 60 to 205 s each on 16 vCPUs (AMD EPYC, Intel Xeon).", "searches for saddles and their ends with a learned potential, and not DFT (114 atoms): 33 s on one shared H100.", "rev-vdW-DF2 force constants of an adsorbate by finite differences in our DFT code, 4 runs (114 atoms): 774 to 1,621 s each on 16 vCPUs (AMD EPYC, Intel Xeon)."]}